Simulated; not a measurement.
{"formula": "V2O5", "space_group": "C2/m", "property": "refractive index and optical absorption", "method": {"name": "r²SCAN+rVV10 by independent particles, moved to HSE06's gap, without excitons, local fields, phonons or spin–orbit coupling", "program": "dft", "known_error": "In our tests on 54 crystals with direct gaps over 1.2 eV, it missed the refractive index measured below the gap by 3% on average, while Abbe numbers were about a quarter too high, and absorption near the edge was often only half the measured."}, "notes": ["The onsets share the error of HSE06's gap. In our tests on 25 oxides of early transition metals to which it gave 2 to 4 eV, HSE06 missed the measured gap, mostly an edge of absorption, by 0.4 eV on average, and was usually too wide.", "Coordinates of k are in the reciprocal axes of the conventional cell.", "The remaining notes are on the crystal's structure and ground state.", "The gap in r²SCAN+rVV10 is typically 20 to 30% too narrow, by our tests."], "caution": "The crystal's structure or ground state is in some doubt; see the notes after the results.", "structure": {"cell": {"a": 11.509, "b": 3.539, "c": 4.241, "beta": 90.38}, "sites": [["V", "4i", 0.1483, 0, 0.1091], ["O", "2a", 0, 0, 0], ["O", "4i", 0.1467, 0, 0.481], ["O", "4i", 0.3186, 0, 0.9988]], "relaxed_in": "r²SCAN+rVV10", "starting_structure": "a calculated one from the Materials Project"}, "values": {"refractive_index_at_long_wavelengths": 2.27, "electronic_permittivity": 5.17, "refractive_index_at_589_nm": 2.38, "refractive_index_at_589_nm_by_polarisation": {"along b": 2.32, "at 44° from c": 2.34, "at 44° from a": 2.49}, "birefringence_at_long_wavelengths": 0.163, "birefringence_at_589_nm": 0.169, "abbe_number": 15, "onset_of_direct_absorption_at_1_per_μm_eV": 3.51, "onset_above_band_gap_eV": 0.37, "onset_of_direct_absorption_at_10_per_μm_eV": 3.86, "direct_absorption_at_589_nm_per_μm": 0, "efficiency_of_an_ideal_solar_cell_0.5_μm_thick_by_direct_absorption_percent": 1.3}, "measured": ["Measured on V2O5 (Pmmn): electronic permittivity 4.", "Measured on V2O5 (Pmmn): refractive index 2.42."], "ground_state": {"method": "r²SCAN+rVV10", "program": "dft", "energy_above_hull_meV_per_atom": 15, "magnetic_order": "none"}, "notes_on_the_results": {"notes": ["Every transition is moved up by 1.25 eV, which makes the least direct gap 3.31 eV, as in HSE06. The band gap in HSE06 is 3.14 eV, and without phonons nothing is absorbed between the two.", "The transition across r²SCAN+rVV10's least direct gap, at the zone-boundary point k = (1, 0, −0.5), is forbidden or nearly so: its Kane energy 2|p|²/m is under 0.01 eV. No transition at that point up to 3.0 eV higher has a mean Kane energy of 1 eV.", "Some polarisation reaches 1 per μm at 3.42 eV, and at 3.80 eV all of them do, a spread of 0.38 eV.", "Up to 10 eV, the mean ε₂, smoothed, has peaks of 5.3 at 4.2 eV, 9.6 at 5.5 eV and 7.2 at 7.4 eV.", "Sunlight (AM1.5G) offers 1.2 mA/cm² above the band gap of 3.14 eV, of which a film 500 nm thick on a mirror, with no reflection at its front, absorbs 0.5. With only the radiative loss of a perfect absorber with that gap, a film's efficiency would be 1.3%.", "The remaining notes are on the crystal's structure and ground state.", "The crystal's relaxation began in space group P-1 with 14 atoms in the primitive cell, and ended within 0.03 Å of the higher symmetry of space group C2/m.", "The crystal lies 15 meV per atom above another structure of this formula, one from our own calculations in space group P4/n."]}, "run_times": {"this_property": ["HSE06 single point with band energies (7 atoms, 120 k-points, bands at 3 k-points): 23 s on 16 vCPUs (AMD EPYC).", "r²SCAN+rVV10 single point with independent-particle optics, 2 runs (7 atoms, 200 k-points): 16 s (1 k-point for the optics, 21 empty bands) and 3.5 min (31 empty bands) on 4 vCPUs (Intel Xeon).", "Together these used 21 vCPU-minutes."]}}